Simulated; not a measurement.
{"formula": "NaTl2Cu2F7", "space_group": "I4/mmm", "property": "relaxed structure and formation energy", "method": {"name": "r²SCAN", "program": "our DFT code", "known_error": "On oxides and halides in our tests, it missed measured formation enthalpies by 0.07 eV per atom and volumes by 1% on average. Its competing phases and elements may have used any of our builds. Put on one zero, their energies agreed within 0.13 meV per atom in nine of ten, but about one magnetic run in fifty ended in another state."}, "notes": ["A learned potential took the relaxation's first steps, and DFT finished it. No distortion of lower symmetry was looked for, except any that an order of spins or orbitals brings, so the crystal may be unstable against one.", "The values with spin–orbit coupling rest on a further run, with no atom moved and the spins started along c. All the others leave it out. In our tests on six compounds, our DFT code and VASP differed by 0.01 eV per atom on average in the coupling's effect on the formation energy.", "The hull is built from a list of measured and predicted phases of these elements, in the same method. Most of those were relaxed by a learned potential and then loosely by DFT, which in a few left the potential's cell as it was.", "In our tests the cohesive energies of 22 transition metals missed by 0.4 eV per atom on average, and a compound carries its elements' errors in proportion.", "Without spin–orbit coupling, which lowers free atoms of Tl, Pb, Bi and Po, the cohesive energy is too high.", "The states at the Fermi level are averaged over about 0.1 eV.", "A label such as F1 counts that element's sites, in the structure's order.", "The formation energy is relative to bcc Na, hcp Tl, fcc Cu and F₂ molecules.", "Our list of phases has no other structure of this formula, so none was compared.", "Without a U, r²SCAN can turn an insulating oxide or halide with moments into a metal.", "r²SCAN can give a metal moments that are too large, or that the real one lacks, and can choose the wrong order."], "caution": "Some of these results are doubtful; see the notes after them.", "values": {"formation_energy_eV_per_atom": -2.035, "energy_above_hull_meV_per_atom": 51, "cohesive_energy_eV_per_atom": 3.63, "band_gap_eV": 0.0, "states_at_fermi_level_per_eV_per_atom": 0.15, "unenhanced_sommerfeld_coefficient_mJ_per_K2_per_mol_of_atoms": 0.35, "density_g_per_cm3": 6.49, "volume_Å3_per_atom": 14.75, "magnetic_order": "antiferromagnetic", "kind_of_order_is_decided_in_this_method": true, "net_moment_μB_per_formula_unit": 0.0, "formation_energy_with_spin_orbit_eV_per_atom": -2.003, "band_gap_with_spin_orbit_eV": 0.0, "states_at_fermi_level_with_spin_orbit_per_eV_per_atom": 0.15, "dimensions_of_bonding": 3, "is_polar": false, "nearest_neighbours_Å": {"Cu–F": 1.9, "Na–F": 2.73, "Tl–F": 2.88}, "neighbours": {"Na": "12 F (8 at 2.73 and 4 at 2.88 Å) [NaF₁₂ cuboctahedron]", "Tl": "9 F (8 at 2.88 and 1 at 2.98 Å)", "Cu": "6 F (1 at 1.90, 1 at 1.92 and 4 at 2.04 Å) [CuF₆ octahedron]", "F1": "2 Cu at 1.90 Å (180° apart) and 4 Na at 2.88 Å", "F2": "1 Cu at 1.92 Å and 5 Tl (4 at 2.88 and 1 at 2.98 Å)", "F3": "2 Cu at 2.04 Å (175° apart), 2 Na at 2.73 Å and 2 Tl at 2.88 Å"}, "shortest_distances_of_other_pairs_Å": {"Na–Cu": 3.45, "Tl–Cu": 3.48, "Cu–Cu": 3.8, "Na–Tl": 3.84}, "lowest_mixture_of_other_formulas": [{"formula": "TlCuF3", "space_group": "I4/mcm", "share_of_atoms": 0.417, "formation_energy_eV_per_atom": -1.91, "structure_is_from": "our own calculations"}, {"formula": "Na2CuF4", "space_group": "P2_1/c", "share_of_atoms": 0.292, "formation_energy_eV_per_atom": -2.513, "structure_is_from": "the Materials Project"}, {"formula": "Tl2CuF4", "space_group": "Cmce", "share_of_atoms": 0.292, "formation_energy_eV_per_atom": -1.911, "structure_is_from": "our own calculations"}], "energy_above_that_mixture_meV_per_atom": 51}, "structure": {"cell": {"a": 4.079, "c": 21.278}, "sites": [["Na", "2a", 0, 0, 0], ["Tl", "4e", 0, 0, 0.1806], ["Cu", "4e", 0, 0, 0.4106], ["F", "2b", 0, 0, 0.5], ["F", "4e", 0, 0, 0.3206], ["F", "8g", 0, 0.5, 0.0853]], "relaxed_in": "r²SCAN", "before_relaxation": {"source": "a calculated one from the Alexandria database", "space_group": "I4/mmm", "cell": {"a": 4.087, "c": 21.983}, "sites": [["Na", "2a", 0, 0, 0], ["Tl", "4e", 0, 0, 0.1827], ["Cu", "4e", 0, 0, 0.4103], ["F", "2b", 0, 0, 0.5], ["F", "4e", 0, 0, 0.3187], ["F", "8g", 0, 0.5, 0.0859]]}}, "notes_on_the_results": {"notes": ["Through its 12 F, Na shares faces with 4 Na, 2 Tl and 8 Cu, and corners with 4 Na and 8 Tl. Through its 9 F, Tl shares faces with 1 Na, 4 Tl and 4 Cu, edges with 4 Tl, and corners with 4 Na, 4 Tl and 1 Cu. Through its 6 F, Cu shares faces with 4 Na and 4 Tl, and corners with 1 Tl and 5 Cu (Cu–F–Cu 175 to 180°).", "The Cu ions lie on a symmetry axis and, by a rough count from the net moment, may have their d level partly filled, and no run started from a Jahn–Teller distortion that alternates from ion to ion. So r²SCAN could have missed a gap that needs such a distortion, or an order of the orbitals or charges."]}, "run_times": {"relaxation_and_ground_state": ["The learned potential PET-MAD, first guess at the structure, which DFT may not use (12 atoms): 12 s on 4 vCPUs (Intel Xeon).", "Our DFT code, r²SCAN single point, 7 runs: from 6 s (12 atoms, 64 k-points, spin-polarised) to 16 s (24 atoms, 72 k-points, spin-polarised, light settings) on 4 vCPUs, summing to 76 s.", "Our DFT code, r²SCAN single point, 4 runs (24 atoms, spin-polarised, light settings): from 16 s (100 k-points) to 28 s (72 k-points) on 16 vCPUs (Intel Xeon), summing to 92 s.", "Our DFT code, r²SCAN relaxation, 5 runs (spin-polarised): from 15 s (12 atoms, 243 k-points, 8 steps) to 49 s (24 atoms, 128 k-points, 8 steps) on 16 vCPUs (Intel Xeon), summing to 2.4 min.", "Our DFT code, r²SCAN single point with band energies (24 atoms, 288 k-points, bands at 77 k-points, spin-polarised): 49 s on 16 vCPUs (Intel Xeon).", "Our DFT code, r²SCAN single point with density of states (24 atoms, 50 k-points, 400-point k-mesh for the density of states, spin-polarised): 23 s on 16 vCPUs (Intel Xeon).", "Our DFT code, r²SCAN+SOC single point with density of states (24 atoms, 50 k-points, 400-point k-mesh for the density of states): 1.8 min on 16 vCPUs (Intel Xeon).", "Together these used 1.9 vCPU-hours."]}}